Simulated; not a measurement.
{"formula": "Lu(SeO3)Cl", "space_group": "Pnma", "property": "relaxed structure and formation energy", "method": {"name": "r²SCAN", "program": "dft", "known_error": "On oxides and halides in our tests, it missed measured formation enthalpies by 0.07 eV per atom and volumes by 1% on average. Its competing phases and elements may have used one too. Put on one zero, their energies agreed within 0.13 meV per atom in nine of ten, but about one magnetic run in fifty ended in another state."}, "notes": ["A learned potential took the relaxation's first steps, and DFT finished it. No distortion of lower symmetry was looked for, except any that an order of spins or orbitals brings, so the crystal may be unstable against one.", "The hull is built from a list of measured and predicted phases of these elements, in the same method. Most of those were relaxed by a learned potential and then loosely by DFT, which in a few left the potential's cell as it was.", "A label such as O1 counts that element's sites, in the structure's order.", "The formation energy is relative to hcp Lu (ferromagnetic in r²SCAN, unlike the real metal; the moments lower that metal by about 25 meV per Lu atom), trigonal Se, Cl₂ molecules and O₂ molecules.", "Our list of phases has no other structure of this formula, so none was compared.", "The gap in r²SCAN is typically 20 to 30% too narrow, by our tests."], "values": {"formation_energy_eV_per_atom": -2.188, "energy_above_hull_meV_per_atom": 0, "cohesive_energy_eV_per_atom": 4.97, "band_gap_eV": 4.93, "gap_is_direct": false, "least_direct_gap_eV": 5.0, "density_g_per_cm3": 5.26, "volume_Å3_per_atom": 17.77, "magnetic_order": "none", "dimensions_of_bonding": 3, "is_polar": false, "nearest_neighbours_Å": {"Se–O": 1.67, "Lu–O": 2.15, "Lu–Cl": 2.67}, "neighbours": {"Lu": "5 O (1 at 2.15, 2 at 2.23 and 2 at 2.32 Å) and 2 Cl at 2.67 and 2.70 Å [LuO₅Cl₂ pentagonal bipyramid]", "Se": "3 O (1 at 1.67 and 2 at 1.73 Å) [SeO₃ trigonal pyramid]", "Cl": "2 Lu at 2.67 and 2.70 Å (145° apart)", "O1": "1 Se at 1.67 Å and 1 Lu at 2.15 Å", "O2": "1 Se at 1.73 Å and 2 Lu at 2.23 and 2.32 Å"}, "shortest_distances_of_other_pairs_Å": {"Lu–Lu": 3.77}, "lowest_mixture_of_other_formulas": [{"formula": "Lu2(SeO3)3", "space_group": "P-1", "share_of_atoms": 0.778, "formation_energy_eV_per_atom": -2.002, "structure_is_by_analogy": true}, {"formula": "LuCl3", "space_group": "C2/m", "share_of_atoms": 0.222, "formation_energy_eV_per_atom": -2.568, "structure_is_from": "Alexandria"}], "energy_above_that_mixture_meV_per_atom": -60}, "structure": {"cell": {"a": 7.217, "b": 6.826, "c": 8.655}, "sites": [["Lu", "4c", 0.1006, 0.25, 0.0395], ["Se", "4c", 0.2103, 0.25, 0.6345], ["Cl", "4c", 0.4314, 0.25, 0.1863], ["O", "4c", 0.2514, 0.25, 0.8247], ["O", "8d", 0.139, 0.5716, 0.0696]], "relaxed_in": "r²SCAN", "before_relaxation": {"source": "a calculated one from the Materials Project", "space_group": "Pnma", "cell": {"a": 7.239, "b": 6.862, "c": 8.712}, "sites": [["Lu", "4c", 0.0999, 0.25, 0.0392], ["Se", "4c", 0.2086, 0.25, 0.6344], ["Cl", "4c", 0.4355, 0.25, 0.1844], ["O", "4c", 0.2508, 0.25, 0.8263], ["O", "8d", 0.1387, 0.5705, 0.0677]]}}, "notes_on_the_results": {"notes": ["Through its 2 Cl and 5 O, Lu shares edges with 2 Lu and 1 Se, and corners with 2 Lu and 3 Se. Through its 3 O, Se shares an edge with 1 Lu, and corners with 3 Lu.", "The relaxed crystal is itself among the listed phases, one from the Materials Project, and the Materials Project or the COD lists a sample in its space group.", "No moments survive from a start with parallel spins.", "The band gap is indirect, from the zone-boundary point k = (0.5, 0, 0) to a point near k = (0, 0.26, 0.17). The least direct gap lies at a point near k = (0.41, 0.28, 0.04). Here k is in the reciprocal axes of the conventional cell."]}, "run_times": {"relaxation_and_ground_state": ["The learned potential PET-MAD, first guess at the structure, which DFT may not use (24 atoms): 8 s on 4 vCPUs (AMD EPYC).", "r²SCAN single point (24 atoms, 24 k-points, spin-polarised): 32 s on 4 vCPUs (AMD EPYC).", "r²SCAN single point (24 atoms, 96 k-points): 13 s on 16 vCPUs (AMD EPYC).", "r²SCAN relaxation (24 atoms, 24 k-points, 5 steps): 14 s on 16 vCPUs (AMD EPYC).", "r²SCAN single point with band energies, 3 runs (24 atoms, 24 k-points): from 8 s (bands at 23 k-points) to 18 s (bands at 55 k-points) on 16 vCPUs (AMD EPYC), summing to 39 s.", "Together these used 20 vCPU-minutes."]}}